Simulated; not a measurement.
{"formula": "BaZrSiO5", "space_group": "C2/c", "property": "phonon spectrum", "method": {"name": "harmonic phonons by finite displacements in r²SCAN", "program": "Our DFT code for the forces and phonopy 4.13 for the interpolation, with our own scripts for the force constants and sums", "known_error": "In our tests of r²SCAN, 11 of 136 crystals with a measured structure had an imaginary mode, and in 7 crystals whose lowest mode was at 20i to 73i cm⁻¹, VASP's lay within 9 cm⁻¹ of it."}, "notes": ["The force constants are from frozen waves at 6 distinct wavevectors, on a superlattice that is at least 11 Å across.", "The LO–TO splitting is from Born charges and ε∞ found by perturbation theory in our DFT code with r²SCAN.", "The optical frequencies at Γ are without the shift of the longitudinal modes.", "The zone's boundary is listed only where a wave doubles the cell.", "The dispersion's lines are in the reciprocal axes of the conventional cell, and run from Γ up to the wave that doubles the primitive cell. A point with * is interpolated, which is least sure for the lowest branches, and can make a real mode imaginary. At ζ = 0 the longitudinal modes have their shift for that direction.", "A negative frequency is an imaginary one.", "Wavevectors q are in the reciprocal axes of the conventional cell. After ≡ comes the shortest equivalent one.", "The remaining notes are on the crystal's structure and ground state.", "The gap in r²SCAN is typically 20 to 30% too narrow, by our tests."], "caution": "Some of these results are doubtful; see the notes after them.", "values": {"has_imaginary_modes": true, "most_imaginary_frequency_cm-1": -42, "most_imaginary_at": "q = (1, 0, 0) ≡ (0, 1, 0)", "highest_frequency_cm-1": 964, "optical_frequencies_at_gamma_cm-1": [28, 38, 77, 102, 129, 132, 134, 147, 188, 196, 218, 223, 227, 241, 244, 250, 261, 268, 289, 298, 299, 307, 318, 370, 378, 397, 425, 456, 472, 482, 508, 508, 523, 527, 532, 540, 748, 806, 815, 821, 826, 839, 839, 856, 932], "highest_longitudinal_frequency_at_gamma_cm-1": 952, "frequencies_at_zone_boundary_cm-1": {"q = (1, 0, 0) ≡ (0, 1, 0)": [-42, 31, 46, 78, 89, 108, 116, 137, 142, 148, 162, 192, 205, 209, 210, 233, 236, 238, 248, 259, 267, 288, 288, 295, 317, 342, 355, 373, 406, 429, 478, 480, 491, 500, 523, 532, 536, 536, 538, 743, 818, 820, 822, 834, 838, 852, 919, 952], "q = (1/2, 1/2, 1/2)": [-22, 43, 85, 91, 105, 108, 114, 116, 123, 169, 185, 187, 196, 205, 223, 232, 241, 255, 256, 261, 279, 279, 294, 302, 308, 330, 369, 376, 393, 421, 442, 452, 480, 511, 520, 530, 545, 551, 685, 714, 816, 819, 825, 834, 837, 846, 899, 964], "q = (1/2, 1/2, 0)": [24, 46, 54, 84, 99, 105, 119, 120, 131, 143, 162, 183, 193, 196, 197, 232, 233, 253, 256, 262, 280, 286, 302, 303, 324, 326, 367, 368, 416, 417, 449, 472, 501, 512, 519, 520, 530, 541, 556, 760, 808, 826, 828, 835, 840, 844, 900, 955], "q = (0, 0, 1/2)": [30, 30, 74, 74, 94, 94, 105, 105, 141, 141, 184, 184, 212, 212, 232, 232, 250, 250, 254, 254, 289, 289, 297, 297, 311, 311, 384, 384, 403, 403, 454, 454, 504, 504, 519, 519, 537, 537, 708, 708, 815, 815, 835, 835, 844, 844, 933, 933], "q = (1, 0, 1/2) ≡ (0, 1, 1/2)": [44, 44, 74, 74, 94, 94, 122, 122, 170, 170, 182, 182, 197, 197, 222, 222, 249, 249, 268, 268, 276, 276, 286, 286, 312, 312, 369, 369, 423, 423, 447, 447, 495, 495, 527, 527, 548, 548, 685, 685, 815, 815, 834, 834, 843, 843, 936, 936]}, "dispersion_cm-1": {"(ζ, 0, 0)": {"ζ = 0": [0, 0, 0, 36, 38, 77, 124, 129, 132, 134, 161, 188, 196, 218, 223, 241, 244, 247, 261, 268, 289, 298, 299, 307, 318, 369, 370, 378, 397, 425, 456, 480, 482, 508, 514, 523, 527, 538, 540, 748, 815, 821, 826, 839, 839, 856, 926, 932], "ζ = 1/2*": [25, 38, 65, 75, 78, 99, 124, 132, 134, 145, 165, 189, 191, 202, 204, 237, 243, 250, 254, 274, 281, 292, 297, 305, 306, 315, 364, 376, 410, 424, 456, 459, 487, 506, 517, 530, 530, 548, 550, 761, 812, 821, 827, 830, 845, 853, 926, 927], "ζ = 1": [-42, 31, 46, 78, 89, 108, 116, 137, 142, 148, 162, 192, 205, 209, 210, 233, 236, 238, 248, 259, 267, 288, 288, 295, 317, 342, 355, 373, 406, 429, 478, 480, 491, 500, 523, 532, 536, 536, 538, 743, 818, 820, 822, 834, 838, 852, 919, 952]}, "(0, ζ, 0)": {"ζ = 0": [0, 0, 0, 28, 38, 77, 102, 131, 132, 134, 147, 188, 198, 218, 223, 227, 241, 244, 250, 261, 289, 294, 299, 307, 319, 345, 370, 397, 414, 445, 456, 472, 500, 508, 523, 527, 530, 532, 540, 748, 806, 815, 821, 832, 839, 856, 932, 952], "ζ = 1/2*": [-26, 31, 37, 58, 76, 118, 120, 122, 126, 151, 151, 177, 191, 207, 222, 227, 233, 236, 248, 274, 275, 290, 299, 299, 328, 329, 374, 381, 398, 443, 474, 481, 488, 503, 518, 532, 534, 538, 541, 743, 811, 816, 825, 828, 836, 859, 926, 954], "ζ = 1": [-42, 31, 46, 78, 89, 108, 116, 137, 142, 148, 162, 192, 205, 209, 210, 233, 236, 238, 248, 259, 267, 288, 288, 295, 317, 342, 355, 373, 406, 429, 478, 480, 491, 500, 523, 532, 536, 536, 538, 743, 818, 820, 822, 834, 838, 852, 919, 952]}, "(0, 0, ζ)": {"ζ = 0": [0, 0, 0, 32, 38, 77, 111, 129, 132, 134, 147, 189, 196, 223, 224, 241, 244, 250, 261, 268, 289, 293, 298, 299, 307, 322, 370, 378, 397, 425, 456, 479, 482, 508, 523, 524, 527, 540, 654, 748, 809, 821, 826, 839, 839, 856, 929, 932], "ζ = 1/6*": [-17, 27, 36, 53, 54, 80, 117, 125, 129, 135, 150, 192, 195, 224, 226, 240, 241, 251, 257, 268, 288, 292, 295, 302, 307, 320, 376, 378, 395, 423, 452, 477, 486, 508, 523, 523, 529, 541, 662, 743, 810, 820, 828, 838, 840, 853, 930, 933], "ζ = 1/4*": [-12, 31, 49, 60, 72, 85, 116, 120, 135, 137, 152, 195, 196, 225, 230, 237, 239, 251, 255, 267, 288, 289, 295, 303, 307, 319, 379, 381, 393, 420, 449, 472, 492, 507, 521, 522, 531, 541, 671, 738, 811, 818, 830, 838, 841, 851, 931, 933], "ζ = 1/2": [30, 30, 74, 74, 94, 94, 105, 105, 141, 141, 184, 184, 212, 212, 232, 232, 250, 250, 254, 254, 289, 289, 297, 297, 311, 311, 384, 384, 403, 403, 454, 454, 504, 504, 519, 519, 537, 537, 708, 708, 815, 815, 835, 835, 844, 844, 933, 933]}}, "density_of_states": {"bin_width_cm-1": 50, "percent_of_modes": [4, 6, 9, 7, 10, 12, 6, 5, 5, 5, 10, 1, 0, 1, 2, 0, 12, 1, 3, 1], "percent_imaginary": 0.8}, "mean_frequency_cm-1": null, "zero_point_energy_meV_per_atom": null, "vibrational_entropy_J_per_K_mol_atoms": null, "isochoric_heat_capacity_J_per_K_mol_atoms": null}, "structure": {"cell": {"a": 7.049, "b": 9.432, "c": 7.565, "beta": 113.78}, "sites": [["Ba", "4e", 0, 0.335, 0.25], ["Zr", "4a", 0, 0, 0], ["Si", "4e", 0, 0.6879, 0.25], ["O", "4e", 0, 0.0684, 0.25], ["O", "8f", 0.0854, 0.2103, 0.6199], ["O", "8f", 0.1847, 0.4172, 0.8939]], "relaxed_in": "r²SCAN", "starting_structure": "a calculated one from the Alexandria database"}, "ground_state": {"method": "r²SCAN", "program": "our DFT code", "energy_above_hull_meV_per_atom": 45, "magnetic_order": "none"}, "notes_on_the_results": {"notes": ["There are imaginary modes at 2 of the 6 wavevectors that were calculated. The lowest calculated mode is 42i cm⁻¹ at the zone-boundary point q = (1, 0, 0) ≡ (0, 1, 0). It has 52% of its kinetic energy on O and 42% on Ba, and moves the atoms mostly along a. O moves furthest. So the crystal would distort at 0 K, unless zero-point motion prevents it. Heat can make such a structure stable, which harmonic phonons can't show.", "The sums over the modes don't count as values, since they need every mode to be real. With every imaginary mode, which is 0.8% of all, taken as a real one of the same size, the sums over the zone give a mean frequency of 391 cm⁻¹, a zero-point energy of 72.7 meV per atom, and at 298 K an entropy of 20.5 and a heat capacity of 18.2 J/(K·mol of atoms). The lowest gap in the spectrum runs from 763 to 806 cm⁻¹."]}, "run_times": {"this_property": ["Our DFT code, r²SCAN single point, 31 runs (16 atoms, 4×4×4 k-mesh): 20 to 26 s each on 4 vCPUs (AMD EPYC), summing to 12 min.", "Our DFT code, r²SCAN single point, 92 runs (32 atoms, 32 k-points): 9 to 18 s each on 16 vCPUs (AMD EPYC), summing to 22 min.", "Our DFT code, r²SCAN DFPT permittivity and Born charges with their ground state (16 atoms, 45 k-points, further k-points of its own for the field's response): 13 s on 16 vCPUs (AMD EPYC).", "phonopy, phonon spectrum and thermal properties from given force constants (16 atoms): 6 s on 4 vCPUs (AMD EPYC).", "phonopy, phonon density of states from given force constants (16 atoms): 3 s on 4 vCPUs (AMD EPYC).", "phonopy, phonon dispersion from given force constants (16 atoms): 2 s on 4 vCPUs (AMD EPYC).", "Together these used 6.6 vCPU-hours."]}}